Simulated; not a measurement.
{"formula": "Zn2V2O7", "space_group": "C2/m", "property": "dielectric response", "method": {"name": "r²SCAN perturbation theory, at 0 K", "program": "dft", "known_error": "In our tests against measurements, in r²SCAN, electronic permittivities under 5, in transition metals' compounds, were typically 10% off (4 crystals), and static ones over 40 were from 6 to 130% too high, the largest worst (8, mostly measured at room temperature)."}, "notes": ["The indices and the reflectance, at normal incidence, hold well below the gap and above the vibrations, and the polarisability is by Clausius and Mossotti's relation. A single permittivity is a mean over directions, and the single index and the reflectance follow from the mean electronic permittivity. The principal indices are listed lowest first, and the birefringence is their spread.", "Tensors have x along a and y in the plane of a and b, and a Born tensor is that of the atom at its site's listed position, with a row for each direction of the field. An element's sites are numbered in the structure's order.", "The listed frequencies are harmonic, at Γ and transverse, with each degenerate set given once. Stability away from Γ wasn't calculated.", "The remaining notes are on the crystal's structure and ground state.", "In our tests on thirteen oxides of pentavalent V, the gap in r²SCAN was from 13% narrower than the measured one to 30% wider, and more often wider."], "structure": {"cell": {"a": 6.577, "b": 8.435, "c": 4.98, "beta": 105.4}, "sites": [["Zn", "4g", 0, 0.3146, 0], ["V", "4i", 0.2352, 0, 0.4004], ["O", "2c", 0, 0, 0.5], ["O", "4i", 0.4223, 0, 0.7234], ["O", "8j", 0.2223, 0.1672, 0.2091]], "relaxed_in": "r²SCAN", "starting_structure": "a calculated one from the Materials Project"}, "values": {"static_permittivity": 41.5, "electronic_permittivity": 4.85, "ionic_permittivity": 36.7, "refractive_index": 2.2, "principal_refractive_indices": [2.163, 2.194, 2.249], "birefringence": 0.086, "reflectance_below_the_gap": 0.141, "electronic_polarisability_Å3_per_formula_unit": 17.9, "static_permittivity_tensor": [[70.3, 0, -9.7], [0, 27.4, 0], [-9.7, 0, 26.9]], "electronic_permittivity_tensor": [[5.05, 0, -0.03], [0, 4.68, 0], [-0.03, 0, 4.82]], "born_charges_e": [{"site": "Zn", "mean": 2.75, "tensor": [[2.35, 0, 0.05], [0, 2.8, 0], [0, 0, 3.1]]}, {"site": "V", "mean": 4.98, "tensor": [[6.37, 0, -0.35], [0, 4.29, 0], [-0.3, 0, 4.28]]}, {"site": "O1", "mean": -2.84, "tensor": [[-6.91, 0, 1.83], [0, -0.56, 0], [1.81, 0, -1.05]]}, {"site": "O2", "mean": -2.26, "tensor": [[-2.42, 0, -1.36], [0, -1.14, 0], [-0.85, 0, -3.2]]}, {"site": "O3", "mean": -2.03, "tensor": [[-1.43, -0.25, 0.38], [-0.12, -2.83, 1.47], [0.12, 1.52, -1.83]]}], "infrared_active_frequencies_cm-1": [40, 42, 98, 178, 185, 287, 296, 319, 345, 390, 485, 627, 780, 799, 924], "permittivity_that_each_adds": [6.21, 8.04, 16.8, 0.38, 1.1, 0.54, 0.28, 0.5, 0.03, 0.25, 0.05, 1.08, 0.68, 0.62, 0.13], "other_optical_frequencies_cm-1": [62, 115, 151, 163, 255, 261, 291, 330, 341, 383, 404, 488, 793, 881, 894], "highest_polar_longitudinal_frequency_cm-1": 1010}, "measured": ["Measured on Zn2V2O7 (C2/c): static permittivity 9.67 (polycrystal, microwave dielectric measurement)."], "ground_state": {"method": "r²SCAN", "program": "dft", "energy_above_hull_meV_per_atom": 23, "magnetic_order": "none"}, "notes_on_the_results": {"notes": ["Of the 36.7 that the ions add to the mean permittivity, 16.8 comes from the vibration at 98 cm⁻¹ (kinetic energy 64% O and 35% Zn), 8.04 from that at 42 cm⁻¹ (41% O, 33% V and 26% Zn) and 6.21 from that at 40 cm⁻¹ (85% O). The polar vibrations' mean frequency, weighted by what each adds and taken over inverse squares, is 60 cm⁻¹.", "The lowest optical vibration's kinetic energy is 85% O, and the highest one's 99% O.", "The structure's symmetry forbids piezoelectricity.", "The remaining notes are on the crystal's structure and ground state.", "The crystal lies 23 meV per atom above another structure of this formula, one from the Materials Project in space group C2/c."]}, "run_times": {"this_property": ["r²SCAN DFPT Γ-point phonons, permittivity and Born charges with their ground state (11 atoms, 128 k-points, 128-point k-mesh for the field's response in a reduced basis): 7.9 min on 16 vCPUs (Intel Xeon)."]}}